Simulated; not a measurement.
{"formula": "BaLa2MgO5", "space_group": "Immm", "property": "Seebeck coefficient against doping and temperature", "of": {"carriers": "holes"}, "method": {"name": "Boltzmann equation at a constant relaxation time, on r²SCAN's bands with spin–orbit coupling", "program": "The DFT code and BoltzTraP2 26.3.1", "known_error": "In our only tests with gaps over 1 eV in r²SCAN, on three oxides and TiCoSb, whose gaps reach 2.2 eV, it fell short of all 14 measured coefficients, typically by a third."}, "notes": ["BoltzTraP2 interpolated the bands from 188 k-points that symmetry leaves distinct, and misses further points near the edges by about 1 meV.", "Each mass is that of one parabolic band with as many holes and the same conductivity or Seebeck coefficient.", "The values without an axis are for grains of all orientations side by side.", "While one sign of carrier conducts, the coefficient depends on how the relaxation time changes with energy, and not on its length. The second set of values has scattering in proportion to the density of states, which in doped crystals missed measurements by more, nearly always falling short, and sometimes had the wrong sign.", "Doping only moves the Fermi level in the static crystal's bands, which is crude at 10²¹ per cm³. Phonon drag and polarons are left out, and whether the crystal can be so doped or so heated isn't calculated.", "The remaining notes are on the crystal's structure and ground state.", "The gap in r²SCAN is typically 20 to 30% too narrow, by our tests."], "caution": "Some of these results are doubtful; see the notes after them.", "values": {"net_doping_per_cm3": [1e+18, 1e+19, 1e+20, 1e+21], "seebeck_coefficient_microvolt_per_K": {"300 K": [717, 519, 323, 145], "600 K": [793, 595, 397, 202], "900 K": [830, 632, 433, 236]}, "seebeck_coefficient_with_scattering_by_density_of_states_microvolt_per_K": {"300 K": [640, 442, 252, 93], "600 K": [741, 543, 346, 158], "900 K": [790, 592, 394, 200]}, "seebeck_coefficient_by_axis_microvolt_per_K": {"a": {"300 K": [707, 509, 314, 134], "600 K": [784, 586, 388, 194], "900 K": [824, 626, 427, 231]}, "b": {"300 K": [732, 533, 338, 158], "600 K": [802, 604, 406, 208], "900 K": [833, 635, 436, 238]}, "c": {"300 K": [709, 511, 316, 138], "600 K": [789, 591, 393, 199], "900 K": [831, 632, 434, 238]}}, "conductivity_over_relaxation_time_1e18_per_ohm_m_s": {"300 K": [0.0086, 0.086, 0.85, 7.8], "600 K": [0.0066, 0.066, 0.66, 6.1], "900 K": [0.0051, 0.051, 0.51, 4.8]}, "conductivity_over_relaxation_time_by_axis_1e18_per_ohm_m_s": {"a": {"300 K": [0.0077, 0.077, 0.75, 6.5], "600 K": [0.0054, 0.054, 0.54, 4.9], "900 K": [0.0041, 0.041, 0.4, 3.8]}, "b": {"300 K": [0.0094, 0.094, 0.94, 9.2], "600 K": [0.008, 0.08, 0.8, 7.6], "900 K": [0.0064, 0.064, 0.64, 6.1]}, "c": {"300 K": [0.0088, 0.088, 0.86, 7.6], "600 K": [0.0064, 0.064, 0.63, 5.8], "900 K": [0.0049, 0.049, 0.49, 4.6]}}, "fermi_level_below_the_valence_band_top_eV": {"300 K": [-0.15, -0.09, -0.03, 0.05], "600 K": [-0.36, -0.24, -0.12, 0.01], "900 K": [-0.6, -0.42, -0.24, -0.05]}, "conductivity_mass_in_electron_masses": {"300 K": [3.3, 3.3, 3.3, 3.6], "600 K": [4.3, 4.3, 4.3, 4.6], "900 K": [5.5, 5.5, 5.5, 5.8]}, "seebeck_mass_in_electron_masses": {"300 K": [5.6, 5.6, 5.7, 5.8], "600 K": [5.1, 5.1, 5.1, 4.9], "900 K": [4.5, 4.5, 4.5, 4.3]}, "highest_power_factor_over_relaxation_time_1e10_W_per_m_K2_s": {"300 K": 16, "600 K": 25, "900 K": 27}, "doping_at_that_power_factor_per_cm3": {"300 K": 9e+20, "600 K": 1e+21, "900 K": 1e+21}, "seebeck_coefficient_at_that_power_factor_microvolt_per_K": {"300 K": 150, "600 K": 202, "900 K": 236}, "gap_of_these_bands_eV": 3.04}, "structure": {"cell": {"a": 3.89, "b": 6.054, "c": 11.904}, "sites": [["Ba", "2a", 0, 0, 0], ["La", "4j", 0.5, 0, 0.2959], ["Mg", "2c", 0.5, 0.5, 0], ["O", "2d", 0.5, 0, 0.5], ["O", "8l", 0, 0.241, 0.3584]], "relaxed_in": "r²SCAN", "starting_structure": "a calculated one, made by putting other elements into a structure from the Materials Project or the Crystallography Open Database and relaxing it with the learned potential PET-OMat"}, "ground_state": {"method": "r²SCAN", "program": "dft", "energy_above_hull_meV_per_atom": 20, "magnetic_order": "none"}, "notes_on_the_results": {"notes": ["The bands have a gap of 3.04 eV, against a gap of 3.04 eV without spin–orbit coupling. r²SCAN puts empty f bands too low and filled ones too high, so these results would be unreliable if the narrow f bands of La lay near a band edge, which this calculation doesn't tell.", "Within 0.3 eV of their top, the valence bands have maxima at a point near k = (0, 0.28, 0.01) (2 valleys), at a point near k = (0.41, 0, 0.16) (2 valleys, 0.09 eV lower), at the zone-boundary point k = (0, 0, 1) (one valley, 0.24 eV lower) and at a point near k = (0.14, 0, 0.01) (2 valleys, 0.25 eV lower). Here k is in the reciprocal axes of the conventional cell. Valleys with a barrier of under 15 meV between them count as one.", "The highest power factor is sought among the dopings of 10¹⁷ to 10²¹ per cm³ that give the coefficient the carriers' own sign, and leave the Fermi level within 0.5 eV of the gap. At 600 and 900 K it is still rising at one of those limits."]}, "run_times": {"this_property": ["r²SCAN+SOC single point with band energies, 3 runs (9 atoms, 64 k-points): from 7 s (bands at 60 k-points) to 14 s (bands at 140 k-points) on 16 vCPUs (AMD EPYC), summing to 28 s.", "BoltzTraP2, band interpolation and Boltzmann transport (9 atoms, 10 bands, 188 irreducible k-points): 5 s on 4 vCPUs (AMD EPYC).", "BoltzTraP2, band interpolation and search for valleys (9 atoms, 10 bands, 188 irreducible k-points): 3 s on 4 vCPUs (AMD EPYC).", "Together these used 8.0 vCPU-minutes."]}}